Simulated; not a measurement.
{"formula": "Y2Ti2Fe15", "space_group": "R-3m", "property": "magnetic ground state among collinear orders", "method": {"name": "r²SCAN", "program": "dft", "known_error": "On metals of V to Ni other than oxides and halides in our tests, it told rightly whether a magnet has a net moment or is an antiferromagnet in 82 of 96, made strong magnets' net moments 14% too large on average, and gave moments to 13 of 22 that have no magnetic order. Its competing phases and elements may have used any of our builds. Put on one zero, their energies agreed within 0.13 meV per atom in nine of ten, but about one magnetic run in fifty ended in another state."}, "notes": ["The moments are spins alone, and a site's is that within a sphere whose radius is about 0.4 of its atom's shortest bond.", "A label such as Fe1 counts that element's sites, in the structure's order.", "Moments that are too large can reverse the polarisation's sign, as they do in iron.", "r²SCAN puts the magnetic metals Cr, Fe and Co too low in energy beside many of their compounds, so one that has been made can seem unstable, most of all where that element is among its competing phases.", "In our tests r²SCAN made most magnetic metals' net moments too large, a few by over half. A weak moment can be several times too large, and even a large one may not be real."], "caution": "Some of these results are doubtful; see the notes after them.", "values": {"magnetic_order": "ferrimagnetic", "kind_of_order_is_decided_in_this_method": true, "net_moment_μB_per_formula_unit": 33.51, "magnetisation_T": 1.45, "site_moments_μB": {"Y": -0.4, "Ti": -1.19, "Fe1": 2.46, "Fe2": 2.84, "Fe3": 2.73}, "spin_polarisation_at_fermi_level_percent": -20, "list_of_orders": [{"order": "the ground state's order (spins opposed in none of the Fe1–Fe2 pairs at 2.47 Å, none of the Fe3–Fe3 pairs at 2.48 Å, none of the Fe2–Fe2 pairs at 2.57 Å and all of the Fe1–Ti pairs at 2.61 Å)", "energy_meV_per_magnetic_atom": 0}, {"order": "spins opposed in none of the Fe1–Fe2 pairs at 2.47 Å, 1/3 of the Fe3–Fe3 pairs at 2.48 Å, none of the Fe2–Fe2 pairs at 2.57 Å and all of the Fe1–Ti pairs at 2.61 Å", "energy_meV_per_magnetic_atom": 133}, {"order": "spins opposed in 1/3 of the Fe1–Fe2 pairs at 2.47 Å, none of the Fe3–Fe3 pairs at 2.48 Å, 1/3 of the Fe2–Fe2 pairs at 2.57 Å and all of the Fe1–Ti pairs at 2.61 Å", "energy_meV_per_magnetic_atom": 147}]}, "structure": {"cell": {"a": 8.616, "c": 12.552}, "sites": [["Y", "6c", 0, 0, 0.3491], ["Ti", "6c", 0, 0, 0.1027], ["Fe", "9d", 0.5, 0, 0.5], ["Fe", "18f", 0.2986, 0, 0], ["Fe", "18h", 0.1656, 0.8344, 0.4906]], "relaxed_in": "r²SCAN", "starting_structure": "a calculated one from the Alexandria database"}, "ground_state": {"method": "r²SCAN", "program": "dft", "energy_above_hull_meV_per_atom": 27}, "notes_on_the_results": {"notes": ["By their coarse meshes of k-points, the list's energies can be several meV off.", "The polarisation is averaged over about 0.1 eV, and is negative since it favours the minority spin.", "This is the lowest state found from 84 collinear starts. The list's distances and energies, per Fe, are from rougher runs with fewer k-points, on the structure relaxed from parallel spins. Some spins of a parallel start turned over by themselves, so there is no relaxed parallel state to compare with. The list leaves out further states, from +147 up."]}}